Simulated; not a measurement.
{"property": "capture of carriers at a defect's level", "host": "4H-SiC", "formula": "SiC", "space_group": "P6_3mc", "defect": "P on a site of Si next to a vacancy of C", "symbol": "P_Si–v_C", "level": "(+3/+2)", "lies_on": "the hexagonal site of Si and the quasi-cubic site of C", "series": ["Capture at the levels of P_Si–v_C in 4H-SiC", "Capture at the (+3/+2) level of P_Si in 4H-SiC, alone and with a neighbouring defect", "Capture at the (+3/+2) level of v_C in 4H-SiC, alone and with a neighbouring defect"], "method": "Every value is calculated by DFT, and not measured, in our plane-wave PAW DFT code. Each is under its method's name: the screened hybrid HSE06; DD-r²SCAN, which is r²SCAN with a share of 1/ε∞ = 0.151 of unscreened exact exchange; the middle-range hybrid HISS; or plain r²SCAN, whose gap is too narrow. The cell has 160 sites, on r²SCAN's lattice, with a shifted 2×2×2 k-mesh and smooth cutoffs centred on 390 eV (HSE06, DD-r²SCAN, HISS and r²SCAN). Each charge's start came from a search of many sites, shapes and spins in r²SCAN and HSE06, on an earlier build. HSE06 relaxed those starts. To find two states that a downhill path joins, one charge's structure is then given the other charge and relaxed. Each method relaxed both states at those spins, and followed each along the line through the minima, with closed shells kept unpolarised. Lower electronic states were searched for at both minima's structures, and not at the other points. The points take a looser SCF tolerance than the default, which moved a test's energy by under 0.2 meV. Where the carrier leaves its orbital on the defect, the difference of the two curves is extended as a straight line. Levels have Kumagai and Oba's correction (Phys. Rev. B 89, 195205), and count from that method's own band edges. The ions beyond the cell are added, as a second vibration that a point charge displaces, to the relaxation energies, Huang–Rhys factors, light, barriers and cross-sections. Cross-sections follow Alkauskas, Yan and Van de Walle (Phys. Rev. B 90, 075202), on each method's anharmonic curves. All take HSE06's electron–phonon coupling with the bands within 26 meV of the edge, uncorrected for the cell's charge, and a point charge's Sommerfeld factor at HSE06's harmonic mean mass. That analysis is by our own code. There is no spin–orbit coupling, dispersion term, vibrational entropy or narrowing of the gap by vibrations.", "lab_check": {"result": "This kind missed most of the marks that were set before it was compared with measurements. Only its levels passed. The figures are HSE06's, mostly for Si, Ge and GaN, and no gate oxide or silicon nitride was checked.", "levels": "Passed in HSE06 and DD-r²SCAN, and missed in the other two. 55 of 57 were found, and missed by 0.13 eV on average (10% of the gap), and by up to 0.67. DD-r²SCAN's missed by 0.13, HISS's by 0.18 and r²SCAN's by 0.28. Differences within a host missed by 0.14 eV, which is 90% of their mean size, though those over 0.2 eV had the right sign in 93% of pairs. The only three in oxides (Ga₂O₃ and ZnO) were all about 0.4 eV too shallow (34 to 71% of their depth). HSE06's gaps of GaN and AlN are 8% too narrow, and the other hybrids' 5 to 16% too wide. Oxides' gaps may be further off.", "relaxation_energies": "Missed. 20 were too large by 0.17 eV on average (53% of the measured mean), as an offset and not a factor, and the other hybrids' were larger still. In GaN about 0.07 eV of that comes from how the measured ones are defined. Changes within a host were good to 28%, and those over 0.1 eV had the right sign in 96% of pairs. Ten phonon energies were 37% too low, largely as they leave out the ions beyond the cell.", "light": "Missed. All 16 energies were too low, by 0.45 eV on average (17%; DD-r²SCAN's missed by 12% and HISS's by 11%) and by up to 1.3 in ZnO, though changes over 0.2 eV within a host all had the right sign. Ten widths in GaN were within 11% on average, but their order was unreliable.", "cross_sections": "Missed badly. 30 of 44 got a value. The 16 that release under three times their relaxation energy were off by a median factor of 10, and by up to 10⁵. The other 14 were off by a median factor of about 6,000, and by up to 10¹⁰ or more, nearly all too low, as were all 7 at attractive centres.", "barriers": "Missed. The cross-sections' own had a value for only 11, which missed by 0.02 eV on average, or as much as their size. Of the 16 classical barriers on the curves, 8 were under 0.1 eV, and the rest were 0.12 to 2.3 eV. So a high barrier or a small cross-section here doesn't show that the real capture is slow."}, "known_error": "A random sample, of 69 levels of 25 defects, was repeated in HSE06 in a cell about twice as large, at one k-point. In gaps over 2 eV the levels moved by 0.3% of the gap on average, the relaxation energies by 1.5% of their mean and the barriers by 5% of theirs. In narrower gaps those were 1.3%, 7% and 27%, the last mostly in a few cases. Cross-sections typically moved under twofold, but at worst by over 10⁵ (in Ge). By the later, fuller set of those repeats, about one in nine distances between the minima, and one in seven Huang–Rhys factors, moved by 10% or more. Searching 26 crossings in all coordinates changed their barriers by about 20% of their mean, and lowered 5 by over 0.1 eV. In a small cell, VASP's HSE06 repeated 172 sums of the two relaxation energies to 0.3% of their mean in the wider gaps, and to 0.5% in the narrower. In one more it ended in another electronic state, and was 55% higher. A barrier that rests on an extended curve is rough. Searching 61 defects again, with three times the random moves, found a lower state at 7 of their 183 stable charges (4%).", "definitions": "Q is the mass-weighted distance along the straight line from the higher charge's minimum (x = 0) to the lower's (x = 1). A charge's relaxation energy is its energy at the other's structure above its own minimum. Its phonon energy is from the cell's curvature along Q about that minimum, and its Huang–Rhys factor counts the phonons in its relaxation. A barrier on the curves is the least classical energy at which the two states meet, with the carrier at its band's edge. Tunnelling or a crossing off the line can make a real activation energy far lower, and a repulsive centre's field adds to it. Marcus's is (released − λ)²/4λ, for the mean relaxation energy λ, where the two are within twofold. A capture is inverted if it releases more than the final charge's relaxation energy. Light's energies are vertical ones, between the level and that band's edge. They're given where they lie in the gap and both charges keep the carrier on the defect, and don't show that it glows. A width is at half height, for a Gaussian. It takes one vibration along the line for all those in the cell, and so is narrower than they would give wherever soft and stiff ones both take part. A cross-section is for direct capture by many phonons alone, into one final structure, and is the coefficient over √(3kT/m), with the density-of-states mass. It leaves out capture through excited or hydrogen-like states, other vibrations, Auger capture and light, so a real one can be far larger. The carrier is taken to be in its band, though many oxides trap holes by themselves. A host's atom between the sites, with an empty site beside it, has sometimes just swung aside by about 1 Å, with its bonds whole. A small v is a vacancy.", "notes_with_values_in_HSE06_unless_they_name_another_method": ["Some of these results are doubtful; see the notes after them."], "band_gap_eV": {"HSE06": 3.14, "DD-r²SCAN": 3.5, "HISS": 3.68, "r²SCAN": 2.61}, "level_above_valence_band_eV": {"HSE06": 0.65, "DD-r²SCAN": 0.73, "HISS": 0.97, "r²SCAN": 0.22}, "distance_between_the_minima_u½Å": {"HSE06": 1.89, "DD-r²SCAN": 1.82, "HISS": 2.03, "r²SCAN": 1.62}, "longest_move_of_an_atom_Å": {"HSE06": 0.21, "DD-r²SCAN": 0.21, "HISS": 0.22, "r²SCAN": 0.19}, "part_of_each_relaxation_energy_from_ions_beyond_the_cell_eV": 0.09, "states": [{"charge": 3, "net_spin_μB": 0, "structure_in_HSE06": "One P lies on a 4-fold site of Si, with 3 C at 1.82 to 1.83 Å. A 4-fold site of C is empty, 1.90 Å from the P.", "relaxation_energy_eV": {"HSE06": 0.51, "DD-r²SCAN": 0.5, "HISS": 0.61, "r²SCAN": 0.42}, "phonon_energy_meV": {"HSE06": 32, "DD-r²SCAN": 33, "HISS": 34, "r²SCAN": 33}, "Huang_Rhys_factor": {"HSE06": 14.0, "DD-r²SCAN": 13.0, "HISS": 16.0, "r²SCAN": 11.0}}, {"charge": 2, "net_spin_μB": 1, "structure_in_HSE06": "One P lies on a 4-fold site of Si, with 3 C at 1.82 to 1.83 Å. A 4-fold site of C is empty, 1.99 Å from the P.", "relaxation_energy_eV": {"HSE06": 0.53, "DD-r²SCAN": 0.54, "HISS": 0.61, "r²SCAN": 0.46}, "phonon_energy_meV": {"HSE06": 34, "DD-r²SCAN": 35, "HISS": 34, "r²SCAN": 36}, "Huang_Rhys_factor": {"HSE06": 14.0, "DD-r²SCAN": 14.0, "HISS": 16.0, "r²SCAN": 11.0}}], "electron_capture": {"reaction": "P_Si–v_C(+3) + e⁻ → P_Si–v_C(+2)", "centre": "attractive", "energy_released_eV": {"HSE06": 2.5, "DD-r²SCAN": 2.78, "HISS": 2.71, "r²SCAN": 2.38}, "barrier_rests_on_an_extended_curve_in": "HSE06, DD-r²SCAN, HISS and r²SCAN", "barrier_on_the_curves_eV": {"HSE06": "over 2.5", "DD-r²SCAN": "over 2.5", "HISS": "over 2.5", "r²SCAN": "2.0 to over 2.5, by where the extension begins"}, "Marcus's_barrier_eV": {"HSE06": 1.85, "DD-r²SCAN": 2.45, "HISS": 1.8, "r²SCAN": 2.13}, "emitted_light_eV": {"HSE06": 1.96, "DD-r²SCAN": 2.24, "HISS": 2.1, "r²SCAN": 1.92}, "its_width_at_0_K_eV": {"HSE06": 0.36, "DD-r²SCAN": 0.37, "HISS": 0.38, "r²SCAN": 0.36}, "absorbed_light_that_frees_the_carrier_eV": {"HSE06": 3.01, "DD-r²SCAN": 3.28, "HISS": 3.32}, "doubts_on_the_cross_section": "In HSE06 the capture releases over three times its relaxation energy, where one vibration gives far too little, and other routes usually take over. An attractive centre often captures much faster through its hydrogen-like states.", "direct_multiphonon_cross_section_at_300_K_cm²": {"HSE06": "under 1e-24", "DD-r²SCAN": "under 1e-24", "HISS": "under 1e-24"}, "in_HSE06": {"coupling_eV_per_u½Å": 0.051, "coupling_taken_at": "P_Si–v_C(+2)", "Sommerfeld_factor_at_300_K": 28.0}}, "hole_capture": {"reaction": "P_Si–v_C(+2) + h⁺ → P_Si–v_C(+3)", "centre": "repulsive", "energy_released_eV": {"HSE06": 0.65, "DD-r²SCAN": 0.73, "HISS": 0.97, "r²SCAN": 0.22}, "barrier_on_the_curves_eV": {"HSE06": 0.01, "DD-r²SCAN": 0.03, "HISS": 0.06, "r²SCAN": 0.03}, "Marcus's_barrier_eV": {"HSE06": 0.01, "DD-r²SCAN": 0.02, "HISS": 0.05, "r²SCAN": 0.03}, "emitted_light_eV": {"HSE06": 0.13, "DD-r²SCAN": 0.22, "HISS": 0.36}, "absorbed_light_that_frees_the_carrier_eV": {"HSE06": 1.18, "DD-r²SCAN": 1.26, "HISS": 1.58, "r²SCAN": 0.69}, "doubts_on_the_cross_section": "A point charge overstates the repulsion of so heavy or weakly screened a carrier.", "direct_multiphonon_cross_section_at_300_K_cm²": {"HSE06": 5e-19, "DD-r²SCAN": 3e-19, "HISS": 1.6e-19, "r²SCAN": 1.6e-19}, "its_range_among_the_hybrids_in_decades": 0.5, "in_HSE06": {"coupling_eV_per_u½Å": 0.044, "coupling_taken_at": "P_Si–v_C(+3)", "Sommerfeld_factor_at_300_K": 2.2e-05, "coefficient_at_300_K_cm³_per_s": 4.6e-12, "cross_section_cm²": {"150 K": 1.9e-20, "450 K": 2.3e-18}, "its_activation_energy_near_300_K_eV": 0.11}}, "agreement_between_methods": {"the_level_lies": {"in the gap's lower half": "HSE06, DD-r²SCAN, HISS and r²SCAN"}, "the_lower_barrier_on_the_curves_is": {"the hole's": "HSE06, DD-r²SCAN and HISS"}, "the_electron's_capture_is": {"inverted": "HSE06, DD-r²SCAN, HISS and r²SCAN"}, "the_hole's_capture_is": {"inverted": "HSE06, DD-r²SCAN and HISS", "not inverted": "r²SCAN"}, "range_of_λ_among_the_hybrids_as_percent_of_its_mean": 16}, "atoms_in_HSE06": {"orbital_that_takes_the_carrier": "By Löwdin's projections at x = 0.5 and one k-point, which can make like atoms differ, it has 26% on P1 (mostly p), 12% on Si2 (mostly p), 12% on Si1 (mostly p) and 8% on Si3 (mostly p), and 5% on the half of the atoms that is furthest from the defect.", "bonds_and_near_distances_that_change_most_Å_from_+3_to_+2": ["Si1–Si3 3.553 → 3.231", "Si3–Si2 3.553 → 3.231", "Si1–Si2 3.457 → 3.182", "C5–Si2 1.823 → 1.863", "Si1–C4 1.823 → 1.863", "Si1–C8 1.827 → 1.866", "Si2–C9 1.827 → 1.866", "C7–Si3 1.811 → 1.848", "Si3–C6 1.811 → 1.848"], "shortest_distances_between_a_vacancy's_neighbours_Å": ["Si–P 3.26 → 3.25 (3.08 in the perfect crystal)", "Si–P 3.27 → 3.25 (3.08 in the perfect crystal)", "Si–Si 3.46 → 3.18 (3.08 in the perfect crystal)", "Si–P 3.38 → 3.30 (3.08 in the perfect crystal)", "Si–Si 3.55 → 3.23 (3.08 in the perfect crystal)", "Si–Si 3.55 → 3.23 (3.08 in the perfect crystal)"], "columns": "atom | place at x = 0, in Å from the defect's middle | move to x = 1, in Å | moments at x = 0 and 1, in μB | Bader charges likewise", "nearest_atoms": ["P1 | 0.77 0.45 0.32 | 0.08 0.04 0.02 | 0.00 0.30 | 1.56 1.61", "C1 | 2.25 -0.42 -0.30 | 0.05 0.01 0.01 | 0.00 0.05 | -2.53 -2.56", "C2 | 0.76 2.16 -0.30 | 0.03 0.04 0.01 | 0.00 0.05 | -2.53 -2.56", "C3 | 0.77 0.44 2.15 | 0.03 0.02 0.02 | 0.00 0.04 | -2.53 -2.55", "Si1 | -2.49 0.56 0.39 | 0.09 -0.11 -0.08 | 0.00 0.08 | 2.56 2.34", "Si2 | -0.76 -2.44 0.39 | -0.05 0.13 -0.08 | 0.00 0.09 | 2.56 2.34", "Si3 | -0.77 -0.44 -2.55 | -0.04 -0.02 0.21 | 0.00 0.07 | 2.68 2.45", "C4 | -2.30 2.22 -0.33 | 0.01 -0.03 0.00 | 0.00 0.00 | -2.83 -2.82", "C5 | 0.77 -3.10 -0.33 | -0.02 0.02 0.00 | 0.00 0.00 | -2.83 -2.82", "C6 | -0.77 1.34 -2.83 | 0.00 -0.02 0.03 | 0.00 0.00 | -2.85 -2.83", "C7 | 0.78 -1.34 -2.83 | -0.02 0.01 0.03 | 0.00 0.00 | -2.85 -2.83", "C8 | -2.31 0.45 2.21 | 0.01 -0.01 -0.03 | 0.00 0.00 | -2.83 -2.82", "C9 | -0.77 -2.23 2.21 | 0.00 0.02 -0.03 | 0.00 0.00 | -2.83 -2.82"]}, "curves_in_HSE06": {"columns": "x | Q in u½Å | the cell's energy in eV above its own minimum, of P_Si–v_C(+3) | of P_Si–v_C(+2). Brackets mark a point that the curve leaves out, as one charge's electrons are changing their state there or before it, and a dash one that wasn't obtained.", "points": ["-2.36 | -4.46 | 2.604 | –", "-1.74 | -3.29 | 1.403 | (2.677)", "-1.15 | -2.17 | 0.604 | (1.784)", "-0.57 | -1.07 | 0.144 | 1.028", "0.00 | 0.00 | 0.000 | 0.445", "0.25 | 0.47 | 0.028 | 0.255", "0.50 | 0.94 | 0.109 | 0.116", "0.75 | 1.41 | 0.242 | 0.029", "1.00 | 1.89 | 0.426 | 0.000", "1.55 | 2.92 | 0.993 | 0.151", "2.08 | 3.92 | 1.763 | 0.622", "2.58 | 4.87 | 2.737 | 1.424", "3.09 | 5.82 | (4.020) | 2.627"]}, "host_crystal": {"primitive_cell_Å": ["3.0779 0.0000 0.0000", "-1.5390 2.6655 0.0000", "0.0000 0.0000 10.0772"], "supercell_matrix": [[0, 4, 0], [2, -1, -1], [-5, -2, 0]], "nearest_image_Å": 12.3, "means_over_directions_in_r²SCAN": {"optical_permittivity": 6.64, "static_permittivity": 10.0, "mean_longitudinal_optical_phonon_meV": 121}, "masses_of_one_band_and_valley_in_HSE06": {"electron": {"density_of_states": 0.35, "harmonic_mean": 0.34}, "hole": {"density_of_states": 1.6, "harmonic_mean": 0.68}}}, "notes_on_the_results": {"notes_with_values_in_HSE06_unless_they_name_another_method": ["This P_Si–v_C(+2) lies 0.04 eV above the lowest that was found at that charge, which lies on the quasi-cubic site of C and the quasi-cubic site of Si. The level between the two charges' lowest states, which needs a change of site, is at 0.61 eV from the valence band's edge.", "In the search for starts this pair at +3 lay above its separated parts at every Fermi level, so there it isn't bound, and would last only while they can't move.", "In r²SCAN the range of the electron's barrier includes an extension from a point at which two orbitals seem to mix, which tends to be too high."]}, "run_times": ["HSE06 relaxation and search for lower electronic states in our DFT code, 3 runs (159 atoms): 20 to 26 s each on one H100.", "HSE06 in our DFT code: both charges' relaxations, the points of both curves, and the searches for lower electronic states (159 atoms): 145 s on one H100.", "HSE06 relaxation of the perfect supercell, and band edges in the primitive cell, in our DFT code (160 atoms): 12 s on one H200.", "HSE06 electron–phonon couplings with the band edges in our DFT code (159 atoms): 104 s on one H100.", "DD-r²SCAN in our DFT code: both charges' relaxations, the points of both curves, and the searches for lower electronic states (159 atoms): 178 s on one H100.", "DD-r²SCAN relaxation of the perfect supercell, and band edges in the primitive cell, in our DFT code (160 atoms): 15 s on one H100.", "HISS in our DFT code: both charges' relaxations, the points of both curves, and the searches for lower electronic states (159 atoms): 282 s on one H100.", "HISS relaxation of the perfect supercell, and band edges in the primitive cell, in our DFT code (160 atoms): 33 s on one H200.", "r²SCAN in our DFT code: both charges' relaxations, the points of both curves, and the searches for lower electronic states (159 atoms): 744 s on 32 vCPUs (AMD EPYC 9755).", "r²SCAN relaxation of the perfect supercell, and band edges in the primitive cell, in our DFT code (160 atoms): 17 s on 32 vCPUs (AMD EPYC)."]}